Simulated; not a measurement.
{"formula": "Ba2Al7Si", "space_group": "P-4m2", "property": "electric field gradients and quadrupole couplings", "method": {"name": "r²SCAN", "program": "dft", "known_error": "In our tests on 74 crystals, 83 quadrupole couplings of various elements lay typically 10% from the measured ones, and within 25% four times in five, though small ones can be far off."}, "notes": ["The gradients are for atoms at rest. Vzz is the tensor's principal value of largest size. A coupling is the size of eQVzz/h, for the isotope's tabulated quadrupole moment Q (Stone, IAEA, INDC(NDS)-0833, 2021). A site's number counts its element's sites in the structure's order."], "caution": "Some of these results are doubtful; see the notes after them.", "values": {"sites": {"Ba": {"Vzz_1e21_V_per_m2": 2.26, "asymmetry": 0.72, "isotope": "137Ba", "quadrupole_coupling_size_MHz": 12.9, "highest_NQR_line_MHz": 6.97}, "Al1": {"Vzz_1e21_V_per_m2": -2.04, "asymmetry": 0.0, "Vzz_axis": "along c", "isotope": "27Al", "quadrupole_coupling_size_MHz": 7.21, "highest_NQR_line_MHz": 2.16}, "Al2": {"Vzz_1e21_V_per_m2": -2.13, "asymmetry": 0.0, "Vzz_axis": "along c", "isotope": "27Al", "quadrupole_coupling_size_MHz": 7.55, "highest_NQR_line_MHz": 2.27}, "Al3": {"Vzz_1e21_V_per_m2": -2.42, "asymmetry": 0.0, "Vzz_axis": "along c", "isotope": "27Al", "quadrupole_coupling_size_MHz": 8.58, "highest_NQR_line_MHz": 2.57}, "Al4": {"Vzz_1e21_V_per_m2": 1.78, "asymmetry": 0.28, "Vzz_axis": "at right angles to c", "isotope": "27Al", "quadrupole_coupling_size_MHz": 6.31, "highest_NQR_line_MHz": 1.87}, "Al5": {"Vzz_1e21_V_per_m2": -0.27, "asymmetry": 0.06, "Vzz_axis": "along c (towards a neighbouring Al)", "isotope": "27Al", "quadrupole_coupling_size_MHz": 0.944, "highest_NQR_line_MHz": 0.283}, "Si": {"Vzz_1e21_V_per_m2": -4.14, "asymmetry": 0.0}}}, "structure": {"cell": {"a": 4.599, "c": 11.025}, "sites": [["Ba", "2g", 0, 0.5, 0.2549], ["Al", "1a", 0, 0, 0], ["Al", "1b", 0.5, 0.5, 0], ["Al", "1c", 0.5, 0.5, 0.5], ["Al", "2g", 0, 0.5, 0.6221], ["Al", "2g", 0, 0.5, 0.868], ["Si", "1d", 0, 0, 0.5]], "relaxed_in": "r²SCAN", "starting_structure": "a calculated one from the Alexandria database"}, "ground_state": {"method": "r²SCAN", "program": "dft", "energy_above_hull_meV_per_atom": 46, "magnetic_order": "none"}, "notes_on_the_results": {"notes": ["By Löwdin's projections, Al1's p orbital along the axis of Vzz holds 0.78 electrons, and the two across it 0.64 each on average; Al2's p orbital along the axis of Vzz holds 0.78 electrons, and the two across it 0.64 each on average; Al3's p orbital along the axis of Vzz holds 0.79 electrons, and the two across it 0.64 each on average. These counts move charge from anions to cations, so they compare only between sites with like neighbours, and to about 0.03 electron. In our tests an imbalance of under 0.2 electron followed the gradient poorly.", "At Ba and Si, a coarser mesh of k-points may change the gradient by up to a quarter, or by 0.04 × 10²¹ V/m² where it is small."]}, "run_times": {"this_property": ["r²SCAN single point with electric field gradients (10 atoms, 1,620 k-points): 11 s on 16 vCPUs (AMD EPYC).", "r²SCAN single point with electric field gradients (10 atoms, 784 k-points): 18 s on 4 vCPUs (AMD EPYC).", "r²SCAN single point (10 atoms, 384 k-points): 19 s on 4 vCPUs (AMD EPYC).", "Together these used 5.4 vCPU-minutes."]}}